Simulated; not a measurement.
{"title": "H₂O breaking the Si–O back bond of (*O)₃SiF, on amorphous SiO₂ with 1.4 free OH per nm², at site 2", "sort": "cleavage of a back bond", "process": "chemical etching, by neutral molecules or atoms in a vacuum, with no ions, light or solvent", "equation": "(*O)₃SiF + H₂O(g) → (*O)₂SiF(OH) + *OH", "notation": "A star marks an atom that is bound to the rest of the solid, a dot a dangling bond, and (g) one molecule or atom in the gas.", "surface": "amorphous SiO₂ with 1.4 free OH per nm². On the reacting Si atom, F took the place of OH. The values are those of this slab's site 2 alone, and a glass's other sites can differ widely, even with the same formula.", "molecules": ["H₂O, water"], "series": [{"series": "A molecule breaks one of a surface atom's bonds (the proton's relay: none; the surface: amorphous SiO₂ with 1.4 free OH per nm²; the site: 2; the bond: to *O (a back bond); the atom's end groups: F; the atom's bonds to the solid: 3)", "what_changes": "the etchant", "here": "H₂O"}, {"series": "A molecule breaks one of a surface atom's bonds (the etchant: H₂O; the proton's relay: none; the surface: amorphous SiO₂ with 1.4 free OH per nm²; the site: 2; the bond: to *O (a back bond); the atom's bonds to the solid: 3)", "what_changes": "the atom's end groups", "here": "F"}, {"series": "A molecule breaks one of a surface atom's bonds (the etchant: H₂O; the proton's relay: none; the atom's end groups: F; the atom's bonds to the solid: 3; the kind of bond: one to the solid)", "what_changes": "the surface and its site, and where an atom has unlike bonds the one that breaks", "here": "amorphous SiO₂ with 1.4 free OH per nm²; site 2; (*O)₃SiF; bond to *O (a back bond)"}, {"series": "A molecule breaks one of a surface atom's bonds (the etchant: H₂O; the proton's relay: none; the surface: amorphous SiO₂ with 1.4 free OH per nm²; the site: 2; the atom's end groups at first: F; the kind of bond: one to the solid; the earlier steps' gas: HF)", "what_changes": "the number of earlier steps on that atom", "here": "0, (*O)₃SiF, bond to *O (a back bond)"}], "method": {"slab": "The slab was cut from a glass that the learned potential PET-MAD-S 1.6 quenched from the melt, and that r²SCAN+rVV10 relaxed to zero stress. Its lower part is held, and the cut bonds there are capped with H or OH. That potential chose which silanols to condense, and annealed the top, and r²SCAN+rVV10 then chose among several forms. For this record DFT relaxed all but the 34 held atoms of the slab's 94 (Si₂₉H₇O₅₇F), in a periodic cell of 12.05 by 12.04 Å at 91° (1.45 nm²) that is 25 Å high. The cell's sides and the held atoms' places were set beforehand, with our DFT code, another plane-wave PAW code.", "dft": "Plane-wave PAW DFT in VASP 6.6.1, with a cutoff of 500 eV, the Γ point alone, Gaussian smearing of 0.01 eV and a dipole correction. Each gas is one molecule in a box, at the same cutoff. The PAW datasets are VASP's F_GW_new, H_GW, O_GW_new and Si, whose projectors are applied in real space on slabs. Structures were converged on r²SCAN+rVV10's own forces, to 0.03 eV/Å unless a doubt says otherwise, by our optimiser, in which a learned potential only chooses the next point. Each energy is then a single point from a fresh start, with its total moment held at a whole number. Where a closed shell on a slab had orbitals that polarise easily, or a narrow gap, a start with opposed moments was tried too, and a triplet if that won, if the gap was narrow or, in r²SCAN+rVV10, if one atom had filled and empty levels close together. A molecule with a small gap was tried at other total moments. Other methods began from r²SCAN+rVV10's moments, and on a slab kept an open shell's total. The lowest state is given, and that search can miss a lower one. The values in HSE06-D3(BJ), rev-vdW-DF2 and RPBE are such single points on r²SCAN+rVV10's structures, and not those methods' own minima or saddles. RPBE has no dispersion term, so can put a state that dispersion binds, as it does a large adsorbed molecule, far too high. Short launches in RPBE start each run, seed its spins, and print the charges of r²SCAN+rVV10's orbitals, which they then hold still. Their energies and forces, of which VASP can warn, aren't used. HSE06's exact exchange is on VASP's coarser grid (PRECFOCK = Fast), which by an estimate puts about 1% of such cases off by 0.02 to 0.05 eV, or over 10% of a small value.", "search": "Paths were searched with the potential PET-MAD (PET-MAD-S 1.6, learned from r²SCAN without spin), with D3(BJ) added. From 3 choices of reacting atoms it relaxed 179 poses with the bonds half made, tried to climb from 26 of them to saddles, and drove the bonds from 16 other starts, and found 34 paths, repeats included. 5 of the lowest paths were then tried in DFT. The record gives one that runs downhill from the gas if there is one, and otherwise the lowest, preferring those without side reactions. Each saddle has a negative curvature in DFT, and was followed down on both sides. A lower path, or another reaction altogether, may exist. Any barrier between the gas and the path's start wasn't searched for in DFT. Beside those counts, a second search from 40 new starts, with another learned potential, offered DFT two further paths. The lowest product was also sought by a second search, from new starts.", "clusters": "A value “on a cluster” is the slab's in HSE06-D3(BJ), plus the named method's less HSE06-D3(BJ)'s on H11FO12Si6, which is cut from each structure around the reacting atoms, with H on its 9 cut bonds. A gas is its own cluster. Those runs are PySCF's, all-electron and scalar-relativistic (X2C), with density fitting and no counterpoise correction. The functionals are in x2c-TZVPPall with added diffuse functions, and the VV10 and rVV10 terms are evaluated on densities that were converged without them. Whatever the cluster leaves out, such as most of a molecule's binding by dispersion, stays the hybrid's. As a test of the cut, the change from r²SCAN+rVV10 to HSE06-D3(BJ) in the barrier differs by 0.01 eV between cluster and slab, or 1% of that value. In six steps of deposition, ωB97M-V's values on a cluster lay a mean 0.07 eV (6%) from its values on the whole slab in our DFT code, mostly binding more, and 0.19 eV (25%) for one adsorption.", "zero_point_terms": "They are harmonic, from the vibrations of 9 atoms at and around the reacting bonds, with all the others held. DFT's are from central differences of 0.03 Å, which soften the turning of an X–H, so that a free H₂'s or HF's reads up to about 200i cm⁻¹. "}, "known_errors": ["Where 17 saddles from the same search were set against experiments, mostly for small molecules on silicon and metals, r²SCAN+rVV10's energy from the gas was off by 0.38 eV on average (70% of their mean size), and too low in 16. Against seven measured activation energies of eliminations from silanes, halodisilanes and germanes in the gas, r²SCAN+rVV10 with zero-point terms was off by 0.18 eV on average (8%), and missed our mark on the changes between like reactions (0.28 eV off, or about 100% of their mean size). On those molecules ωB97M-V (7%) and CCSD(T) (5%) met our marks. The highest step of one atom's removal didn't predict the measured activation energies of eight whole etches of Si and SiO₂, and missed our mark. Three of those, all by halogens or their atoms, had a stage for which no path to a stable product was found, and the other five were off by 0.8 eV on average (about 80%). These checks, and any counts of repeated searches, are from calculations in our DFT code, another code. The quickest 26 of 28 steps that were searched afresh in both codes had the same sort of outcome, though in one a search found only a part of the path. Their r²SCAN+rVV10 barriers and other energies differed by a mean 0.018 eV (under 2%), and by at most 0.05 eV but for two reaction energies (0.13 and 0.28 eV), whose searches probably found different products. The other 2 weren't compared.", "In a random 44 steps with a whole barrier, a harder search from another seed moved that by a mean 0.04 eV (3%), and lowered no highest saddle by over 0.05 eV, but in two it found only a barrier 0.3 or 0.5 eV (5 or 48%) higher. Of eight with a partial or stray path, it lowered one by 1.05 eV (75% of those barriers' mean). Of 11 with no barrier, it gave a saddle in one. ", "Energies are electronic ones, extrapolated to no smearing, with no zero-point, thermal or entropy terms and no spin–orbit coupling. They hold for this slab and coverage, and the slab's size wasn't varied for this case."], "doubts": ["This is one patch of 1.5 nm² of one glass, whose sites differ from each other and from other patches'. It has strained small rings, and hollows about 5 Å deep. Its two silanols are a vicinal pair, with no hydrogen bond. One top Si is strongly flattened, and may be unusually reactive.", "Some of these results are doubtful; see the notes after them."], "reacting_bonds": {"mechanism_searched": "The reacting Si atom gains OH, and the O atom from which it parts gains H.", "site_and_mechanism": "directly", "bonds_to_form": ["Si72–O95", "O91–H96"], "bonds_to_break": ["O95–H96", "Si72–O91"]}, "outcome": "One saddle was found on the path.", "values": [{"quantity": "barrier", "definition": "The energy of the saddle less that of the adsorbed complex. The path itself starts 0.71 eV above the latter, and no barrier between those two was calculated.", "eV": {"r²SCAN+rVV10": 1.36, "HSE06-D3(BJ)": 1.37, "rev-vdW-DF2": 1.3, "RPBE": 1.57, "ωB97M-V on a cluster": 1.4}, "agreement": "The slab's 3 methods with dispersion span 0.07 eV, or 5% of r²SCAN+rVV10's value.", "zero_point_term_to_add_eV": {"r²SCAN+rVV10": -0.07}}, {"quantity": "saddle's energy from the gas", "definition": "The energy of the saddle less that of the reactants apart. It's negative where the saddle lies below the gas's level.", "eV": {"r²SCAN+rVV10": 0.41, "HSE06-D3(BJ)": 0.52, "rev-vdW-DF2": 0.52, "RPBE": 1.28, "ωB97M-V on a cluster": 0.53}, "agreement": "The slab's 3 methods with dispersion agree on the sign, and span 0.11 eV, or 27% of r²SCAN+rVV10's value. RPBE, without dispersion, has the same sign as r²SCAN+rVV10.", "zero_point_term_to_add_eV": {"r²SCAN+rVV10": 0.07}}, {"quantity": "reverse barrier", "definition": "The energy of the saddle less that of the path's end.", "eV": {"r²SCAN+rVV10": 2.29, "HSE06-D3(BJ)": 2.35, "rev-vdW-DF2": 2.11, "RPBE": 2.48, "ωB97M-V on a cluster": 2.34}, "agreement": "The slab's 3 methods with dispersion span 0.24 eV, or 10% of r²SCAN+rVV10's value.", "zero_point_term_to_add_eV": {"r²SCAN+rVV10": -0.05}}, {"quantity": "adsorption energy", "definition": "The energy of the adsorbed complex less that of the reactants apart. It's negative where the gas binds, before it reacts. Only places near the reacting sites were searched.", "eV": {"r²SCAN+rVV10": -0.95, "HSE06-D3(BJ)": -0.84, "rev-vdW-DF2": -0.78, "RPBE": -0.29, "ωB97M-V on a cluster": -0.87}, "agreement": "The slab's 3 methods with dispersion agree on the sign, and span 0.17 eV, or 18% of r²SCAN+rVV10's value. RPBE, without dispersion, has the same sign as r²SCAN+rVV10.", "zero_point_term_to_add_eV": {"r²SCAN+rVV10": 0.14}}, {"quantity": "reaction energy", "definition": "The energy of the path's end less that of the reactants apart. It's negative where the step releases energy. The product is the minimum in which this path ends, and may not be the lowest.", "eV": {"r²SCAN+rVV10": -1.88, "HSE06-D3(BJ)": -1.82, "rev-vdW-DF2": -1.59, "RPBE": -1.2, "ωB97M-V on a cluster": -1.81}, "agreement": "The slab's 3 methods with dispersion agree on the sign, and span 0.29 eV, or 15% of r²SCAN+rVV10's value. RPBE, without dispersion, has the same sign as r²SCAN+rVV10.", "zero_point_term_to_add_eV": {"r²SCAN+rVV10": 0.11}}], "rate_constants": {"about": "log₁₀ of rates in s⁻¹ over one saddle at one site, by harmonic transition-state theory. Each takes its method's energies, and r²SCAN+rVV10's quantum vibrations of the atoms that the zero-point terms cover, with those under 50 cm⁻¹ raised to that. The spread is that of the methods with dispersion. It isn't the whole error, since tunnelling, other paths, anharmonic motion and the other atoms' entropy are left out. None is given where a barrier is too low for the theory, or from a molecule that the method binds by under 3kT. They haven't been checked against measurements, and aren't rates of growth or etching.", "tables": [{"of": "From the gas over the saddle. It's for a free site and an ideal gas at 1 Torr, and holds while adsorbed molecules mostly desorb again. None is given where they would mostly fill the site. ", "rates": [{"celsius": 250, "log10_per_second": {"r²SCAN+rVV10": -2.6, "HSE06-D3(BJ)": -3.7, "rev-vdW-DF2": -3.6, "RPBE": -11.0, "ωB97M-V on a cluster": -3.8}, "spread_in_decades": 1.2}, {"celsius": 600, "log10_per_second": {"r²SCAN+rVV10": -0.9, "HSE06-D3(BJ)": -1.5, "rev-vdW-DF2": -1.4, "RPBE": -5.9, "ωB97M-V on a cluster": -1.6}, "spread_in_decades": 0.7}]}, {"of": "From the adsorbed complex over the saddle. The molecule can desorb instead, so this doesn't rank gases by how readily they react. ", "rates": [{"celsius": 25, "log10_per_second": {"r²SCAN+rVV10": -9.2, "HSE06-D3(BJ)": -9.4, "rev-vdW-DF2": -8.2, "RPBE": -12.8, "ωB97M-V on a cluster": -9.9}, "spread_in_decades": 1.7}, {"celsius": 250, "log10_per_second": {"r²SCAN+rVV10": 0.2, "HSE06-D3(BJ)": 0.1, "rev-vdW-DF2": 0.8, "RPBE": -1.9, "ωB97M-V on a cluster": -0.2}, "spread_in_decades": 1.0}, {"celsius": 600, "log10_per_second": {"r²SCAN+rVV10": 5.1, "HSE06-D3(BJ)": 5.1, "rev-vdW-DF2": 5.5, "RPBE": null, "ωB97M-V on a cluster": 4.9}, "spread_in_decades": 0.6}]}, {"of": "Backwards from the path's end over the saddle. ", "rates": [{"celsius": 25, "log10_per_second": {"r²SCAN+rVV10": -25.8, "HSE06-D3(BJ)": -26.7, "rev-vdW-DF2": -22.6, "RPBE": -29.0, "ωB97M-V on a cluster": -26.5}, "spread_in_decades": 4.1}, {"celsius": 250, "log10_per_second": {"r²SCAN+rVV10": -9.5, "HSE06-D3(BJ)": -10.0, "rev-vdW-DF2": -7.7, "RPBE": -11.3, "ωB97M-V on a cluster": -9.9}, "spread_in_decades": 2.3}, {"celsius": 600, "log10_per_second": {"r²SCAN+rVV10": -0.9, "HSE06-D3(BJ)": -1.2, "rev-vdW-DF2": 0.2, "RPBE": -2.0, "ωB97M-V on a cluster": -1.2}, "spread_in_decades": 1.4}]}]}, "notes": ["A separate search over sites and conformers found no product of this equation alone that lies more than 0.05 eV below this path's."], "states": {"about": "All of these are r²SCAN+rVV10's, unless a key names another method. An atom's number is its place in the cell, and a bonded neighbour is any atom within about 1.3 times the sum of the covalent radii, which at a saddle can be a mere contact. Energies count from the surface before the step, with any arriving gas far away. An imaginary wavenumber is from DFT's curvature along a direction that the optimiser's model gave, so its size is roughly a lower limit. Stiff vibrations are the harmonic ones above 1300 cm⁻¹, of the atoms around the reacting bonds alone. A slab's gap and edges are those of the whole thin slab at its k-points, surface states and underside included, so they aren't the material's own. Where a molecule has no bound empty level, its LUMO is a state of its box. The dipole is the whole cell's, and is positive where its positive end is on top. Bader's charges are from VASP's smooth valence density, in basins that critic2 found, and in tests lay up to 0.23 e from those of our DFT code (about 6% of Si's, and 10% of H's). ", "in_order": [{"state": "the surface before the step", "is": "a minimum", "lengths_Å": {"Si72–O91": 1.65}, "bonded_neighbours_Å": {"Si72": "F94 1.58, O60 1.63, O70 1.63, O91 1.65", "O91": "Si74 1.65, Si72 1.65"}, "bader_charges_e": {"Si72": 3.26, "O91": -1.61}, "gap_eV": {"r²SCAN+rVV10": 5.83, "HSE06-D3(BJ)": 6.94}, "band_edges_from_the_vacuum_eV": {"r²SCAN+rVV10": {"highest_filled": -8.04, "lowest_empty": -2.21}, "HSE06-D3(BJ)": {"highest_filled": -8.98, "lowest_empty": -2.03}}, "dipole_e_Å": -0.43, "angles_deg": {"Si72–O91–Si74": 142}}, {"state": "the arriving gas", "is": "a molecule of H₂O", "lengths_Å": {"O95–H96": 0.96}, "stiff_vibrations_per_cm": [1629, 3778, 3882], "bonded_neighbours_Å": {"O95": "H96 0.96, H97 0.96", "H96": "O95 0.96"}, "bader_charges_e": {"O95": -1.25, "H96": 0.62}, "homo_lumo_gap_eV": {"r²SCAN+rVV10": 7.19, "HSE06-D3(BJ)": 7.95}}, {"state": "the adsorbed complex", "is": "a minimum off the path, the lowest that was found with the gas whole, which may lie at another site", "energy_eV": -0.95, "lengths_Å": {"O95–H96": 0.97, "O95–Si74": 1.83, "H96–Si74": 2.36}, "stiff_vibrations_per_cm": [1560, 3503, 3708], "bonded_neighbours_Å": {"Si74": "O63 1.67, O78 1.67, O91 1.74, O77 1.78, O95 1.83", "O95": "H96 0.97, H97 0.98, Si74 1.83", "H96": "O95 0.97"}, "bader_charges_e": {"Si74": 3.24, "O95": -1.44, "H96": 0.73, "sum over the atoms from the gas": 0.03}, "gap_eV": {"r²SCAN+rVV10": 5.64, "HSE06-D3(BJ)": 6.68}, "dipole_e_Å": -0.04, "other_bonds_since_the_reactants": "Si74–O95 formed"}, {"state": "the path's start", "is": "a minimum", "energy_eV": -0.24, "lengths_Å": {"Si72–O95": 1.9, "O91–H96": 2.34, "O95–H96": 1.0, "Si72–O91": 1.76}, "other_bonds_since_the_reactants": "O50–Si71 formed"}, {"state": "the saddle", "is": "a saddle", "energy_eV": 0.41, "lengths_Å": {"Si72–O95": 1.73, "O91–H96": 1.62, "O95–H96": 1.01, "Si72–O91": 2.23}, "angles_deg": {"H96–O95–Si72": 103, "O91–Si72–O95": 69, "O95–H96–O91": 119, "Si72–O91–H96": 68}, "imaginary_wavenumber_per_cm": 385, "stiff_vibrations_per_cm": [1458, 2846, 3006], "bonded_neighbours_Å": {"Si72": "F94 1.57, O60 1.63, O70 1.69, O95 1.73, O91 2.23", "O91": "Si74 1.59, Si72 2.23", "O95": "H96 1.01, H97 1.01, Si72 1.73", "H96": "O95 1.01"}, "bader_charges_e": {"Si72": 3.25, "O91": -1.53, "O95": -1.46, "H96": 0.7, "sum over the atoms from the gas": -0.05}, "gap_eV": {"r²SCAN+rVV10": 5.42, "HSE06-D3(BJ)": 6.51}, "dipole_e_Å": -0.24, "other_bonds_since_the_reactants": "O50–Si71 formed"}, {"state": "the path's end", "is": "a minimum", "energy_eV": -1.88, "lengths_Å": {"Si72–O95": 1.62, "O91–H96": 0.96, "O95–H96": 2.15, "Si72–O91": 3.67}, "stiff_vibrations_per_cm": [3667, 3825], "bonded_neighbours_Å": {"Si72": "F94 1.58, O60 1.61, O95 1.62, O70 1.62", "O91": "H96 0.96, Si74 1.61", "O95": "H97 0.97, Si72 1.62", "H96": "O91 0.96"}, "bader_charges_e": {"Si72": 3.25, "O91": -1.46, "O95": -1.48, "H96": 0.67, "sum over the atoms from the gas": -0.12}, "gap_eV": {"r²SCAN+rVV10": 5.81, "HSE06-D3(BJ)": 6.92}, "dipole_e_Å": -0.37}]}, "structures": {"about": "Positions in Å of the reacting groups and the atoms that hold them, with the vacuum along +z. The minima and saddles are r²SCAN+rVV10's. The slab is periodic in its plane, so two bonded atoms may be printed a cell apart.", "the path's start": "O60 8.05 5.82 13.11; O70 9.70 6.55 15.05; Si72 8.34 5.53 14.71; Si74 7.11 2.71 14.58; O91 7.34 4.17 15.20; F94 7.37 6.52 15.53; O95 9.68 4.19 14.59; H96 9.42 3.23 14.70; H97 10.54 4.35 15.04", "the saddle": "O60 7.99 5.88 13.18; O70 9.69 6.88 14.86; Si72 8.38 5.82 14.77; Si74 7.04 2.66 14.60; O91 7.14 4.06 15.34; F94 7.38 6.57 15.72; O95 9.37 4.52 15.34; H96 8.70 3.84 15.68; H97 10.29 4.67 15.74", "the path's end": "O60 8.11 6.00 13.07; O70 9.81 6.99 14.92; Si72 8.57 5.98 14.61; Si74 7.19 2.24 14.93; O91 6.73 3.20 16.14; F94 7.35 6.45 15.49; O95 8.97 4.47 15.05; H96 7.30 3.96 16.30; H97 9.82 4.36 15.51"}, "notes_on_the_results": {"doubts": ["The path's start lies 0.71 eV above the adsorbed complex. No path up to it was converged, so a higher saddle may lie there.", "In the adsorbed complex a molecule is bonded to Si74, away from the reacting bond. The gas binds there by 0.95 eV in r²SCAN+rVV10, so much of a barrier that counts from there may be its release."]}, "run_times": ["search for the lowest product with the learned potential PET-MAD and D3(BJ) (97 atoms): 742 s on 16 vCPUs (AMD EPYC).", "search for the step's paths with the learned potential PET-MAD and D3(BJ) (97 atoms): 2,994 s on 16 vCPUs (Intel Xeon).", "starts for a second search with the learned potential PET-MAD and D3(BJ) (97 atoms): 468 s on 8 vCPUs (AMD EPYC).", "searches for saddles and their ends with a learned potential, and not DFT (97 atoms): 92 s on one shared H100.", "single points on a second search's paths with the learned potential PET-MAD and D3(BJ) (97 atoms): 68 s on 4 vCPUs (Intel Xeon).", "first guesses at the step's saddles with the learned potential PET-MAD and D3(BJ) (97 atoms): 317 s on 16 vCPUs (Intel Xeon).", "relaxations with a learned potential, and not DFT (97 atoms): 63 s on one shared H100.", "checks of the proposed structures with the learned potential PET-MAD and D3(BJ) (97 atoms): 34 s on 8 vCPUs (AMD EPYC).", "single points of a molecule or a capped cluster in HSE06-D3(BJ), ωB97M-V, r²SCAN+rVV10, in a triple-zeta basis, in PySCF (27 atoms): 339 s on 16 vCPUs (AMD EPYC).", "single points of a molecule or a capped cluster in HSE06-D3(BJ), ωB97M-V, r²SCAN+rVV10, in a triple-zeta basis, in PySCF (3 atoms): 12 s on 8 vCPUs (AMD EPYC).", "single points of a molecule or a capped cluster in HSE06-D3(BJ), ωB97M-V, r²SCAN+rVV10, in a triple-zeta basis, in PySCF, 3 runs (30 atoms): 263 to 353 s each on 32 vCPUs (AMD EPYC, Intel Xeon)."]}